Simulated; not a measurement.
{"material": "amorphous SiO₂/largely crystalline HfO₂ with an oxide layer of Tm, at 3.6×10¹⁴ cations/cm²", "family": "thinner and thicker dipole layers between amorphous silica and largely crystalline hafnia", "design": {"dopant": "Tm", "codopant": null, "share": 50, "cations": 4}, "added_cations_1e14_per_cm2": {"Tm": 3.63}, "method": "Learned potentials made this structure. NEP89 quenched the two films, and PET-MAD relaxed them, and then, with every mass set to 25 u, melted the middle of the stack at 5000 K, held it at 3200 K for 4.5 ps, cooled it to 1400 K in 9 ps and then to 100 K, and relaxed it. r²SCAN in our DFT code at 500 eV (PAW, Γ point, dipole correction) then relaxed it for up to 12 steps, towards 0.12 eV/Å. Atoms tagged 0 stayed where the potentials put them, and those tagged 2 moved as one body. The undoped stacks' and crystalline oxides' values were calculated beforehand in our DFT code, with the same PAW files. A threshold shift is the vacuum step of a blank, which is the same stack with a layer of HfO₂, less this stack's. The learned potential is poor for open 4f shells, so it melted Lu in place of Tm, and only the DFT relaxation tells the two apart. There Tm is trivalent, with its 4f electrons held in the core, so their levels are left out of the gap. The blank's layer has as many cations as this one. What HSE06 adds to the blank is taken from a blank with eight. No cell was tested for whether bonds still join the silica to the hafnia.", "check_against_measurements": "At this dose the method failed its check. With La, Al and Y, mean shifts from the blank were 0.165 V off, where predicting no shift gives 0.166, though the three came out in the measured order. From the stack with no layer, which wasn't the check's zero, they were 0.05 V off. The measured values were interpolated or scaled from other doses, and the other elements and quantities are unchecked at this one. No measured shift was compared for Tm.", "limits": "There is no silicon channel, gate metal or fixed charge, and the layer was put at the interface by hand. The potentials have no explicit long-range electrostatics. PET-MAD's energies favour large dipoles more than r²SCAN's do, so it probably exaggerates differences between layers. The slab's free faces can set its gap. The melt's height is fixed by an assumed volume for each oxide, which the added thickness mostly repeats.", "note": "This is one small glass. Its step scatters from glass to glass by 0.6 to 1.2 V, depending on the layer, so only the mean of many is a prediction. A state's shares are as our DFT code divides it among the atoms, and another division would give other shares.", "caution": "Some of these results are doubtful; see the notes after them.", "zero_of_the_shifts": "The blank only adds HfO₂ to HfO₂, which should shift nothing, yet its vacuum step lies 0.21 ± 0.05 V from that of the stack with no layer, for an unknown cause. So the zero of these shifts is unsure by about that much, and those from the blank were mostly more negative than the measured ones. This layer's mean shift is negative from the blank and positive from the stack with no layer, so the calculation doesn't show which way it moves a threshold.", "threshold_shift_of_all_cells_V": {"mean": -0.012, "standard_error": 0.068, "cells": 128, "mean_from_the_stack_with_no_layer": 0.201}, "r2SCAN": {"vacuum_step_hafnia_less_silica_eV": -1.335, "slab_gap_eV": 4.369, "highest_filled_state_shares": {"Si": 0.0, "O": 0.95, "Hf": 0.03, "Tm": 0.02}, "lowest_empty_state_shares": {"Si": 0.01, "O": 0.48, "Hf": 0.48, "Tm": 0.02}, "threshold_shift_V": -0.601, "largest_force_left_eV_per_angstrom": 0.117, "dopants": {"Tm": {"effective_coordination_number": 4.87, "oxygen_bond_angstrom": 2.191, "share_of_its_oxygens_on_Si": 0.58, "share_of_its_oxygens_on_Hf": 0.68}}, "Si_O_Si_bridges": 41, "oxygens_on_one_Si": 14, "O_O_bonds": 0}, "structure_from_the_learned_potentials": {"cell_angstrom": [10.5, 10.5, 28.0], "elements": "Si O O O O Si Si O O O Si O Si O O Si Si O Si Si O O O O O O O Si O O Si O O O O O O O Si O Si Si O O Si O Si O O O O Si O O O O Si O O O Si O O Si O O Si O O Si Si Si O Hf Hf O O O O O O O O Hf O Hf O O O O O Hf O Hf O Hf O O O O O Hf Hf O O Hf Hf O O O O O Hf Hf O O O O Hf Hf O O O O Hf Hf O O O O Hf Hf O O Hf Hf O Hf Hf O O O Hf O Tm O O Tm O Tm O O Tm O", "tags": "0000010110110111001010101011001011000011011001010110110111100001101001002212221211111122212121211221211122121112221111221221121112222221122122111111111111", "positions_angstrom": [[2.89, 8.423, 5.856], [7.888, 6.806, 6.204], [8.286, 2.009, 7.182], [9.665, 8.575, 5.708], [4.387, 8.602, 5.28], [3.141, 2.505, 14.851], [6.776, 9.222, 8.737], [4.085, 3.085, 10.037], [2.321, 4.752, 10.871], [8.072, 8.752, 7.873], [6.9, 0.199, 13.868], [0.081, 6.051, 10.382], [1.938, 3.24, 6.923], [7.449, 0.054, 9.479], [0.499, 7.044, 14.691], [9.281, 5.217, 9.897], [1.843, 8.073, 8.397], [3.144, 2.26, 6.443], [10.192, 5.855, 13.926], [1.388, 6.0, 6.397], [6.44, 2.094, 10.582], [4.971, 0.527, 5.69], [1.799, 7.157, 12.04], [1.742, 9.541, 5.498], [9.681, 3.635, 9.852], [8.966, 5.626, 8.392], [8.065, 5.513, 10.896], [1.222, 5.772, 11.49], [0.643, 9.047, 7.856], [0.4, 2.81, 6.618], [10.248, 2.152, 10.059], [2.182, 4.626, 6.16], [8.284, 10.062, 14.518], [10.122, 2.004, 14.421], [7.006, 9.18, 5.445], [5.868, 2.868, 6.135], [1.496, 6.551, 7.929], [10.315, 5.756, 6.1], [2.083, 8.666, 11.497], [6.122, 8.431, 9.946], [8.16, 8.385, 6.279], [7.564, 0.929, 10.812], [7.08, 0.072, 12.157], [10.125, 0.452, 6.228], [8.85, 5.644, 6.769], [1.303, 2.3, 10.716], [0.329, 9.528, 6.318], [2.296, 8.359, 9.901], [4.987, 1.571, 8.194], [9.151, 1.412, 11.062], [9.883, 4.644, 14.943], [9.874, 1.693, 7.2], [0.98, 9.798, 11.698], [3.455, 9.079, 12.344], [2.157, 7.042, 5.42], [8.893, 6.508, 13.231], [7.589, 5.897, 12.416], [0.566, 5.073, 12.786], [5.511, 9.809, 13.993], [5.635, 9.435, 7.61], [4.702, 1.822, 6.602], [6.578, 3.609, 8.496], [3.113, 8.473, 7.473], [0.207, 3.278, 15.255], [9.63, 10.443, 16.875], [1.97, 3.516, 8.508], [2.475, 3.386, 10.034], [10.328, 1.296, 8.684], [8.047, 4.34, 6.304], [5.518, 2.62, 9.339], [7.188, 3.207, 7.026], [5.518, 9.542, 5.997], [3.517, 2.072, 20.892], [0.016, 0.602, 22.285], [3.332, 9.635, 14.553], [7.012, 2.072, 20.897], [5.262, 4.559, 22.662], [5.268, 7.0, 22.713], [4.362, 3.422, 14.4], [5.268, 9.809, 22.658], [1.247, 9.801, 14.491], [0.862, 8.622, 16.876], [8.827, 8.633, 18.981], [5.032, 7.501, 16.399], [6.604, 8.595, 17.03], [10.474, 4.241, 18.47], [0.014, 4.6, 20.705], [0.011, 7.323, 20.9], [0.022, 9.851, 20.701], [4.614, 0.754, 18.602], [1.769, 9.806, 22.656], [6.133, 4.199, 14.761], [3.514, 4.6, 20.706], [4.198, 5.349, 18.716], [0.014, 2.074, 20.899], [7.178, 3.744, 18.309], [1.758, 8.571, 19.143], [3.515, 7.321, 20.902], [8.762, 4.559, 22.66], [8.644, 5.364, 18.239], [7.019, 7.319, 20.894], [9.891, 9.045, 15.409], [1.764, 6.978, 16.338], [0.92, 5.641, 17.448], [1.769, 1.748, 22.708], [3.517, 0.602, 22.283], [3.317, 2.278, 18.172], [8.761, 7.004, 22.72], [1.886, 0.565, 18.388], [7.228, 1.631, 17.792], [8.875, 3.075, 19.137], [3.521, 9.846, 20.701], [7.015, 5.853, 22.289], [8.763, 3.189, 21.187], [5.22, 3.446, 19.06], [3.341, 7.637, 15.003], [5.725, 6.043, 15.293], [10.287, 2.978, 16.805], [7.014, 0.604, 22.288], [8.764, 8.439, 21.185], [3.466, 6.969, 17.61], [1.762, 4.556, 22.661], [8.769, 9.812, 22.653], [3.531, 4.204, 17.386], [3.459, 9.58, 18.513], [1.764, 8.437, 21.184], [8.92, 7.554, 16.221], [6.857, 1.686, 14.464], [3.311, 1.769, 16.27], [5.262, 1.752, 22.715], [5.264, 3.191, 21.187], [5.268, 8.437, 21.186], [1.758, 6.998, 22.714], [7.015, 9.849, 20.704], [0.01, 5.852, 22.29], [7.943, 7.211, 17.834], [1.707, 3.259, 19.082], [1.766, 3.19, 21.185], [3.512, 5.851, 22.292], [5.985, 6.001, 18.029], [8.763, 1.752, 22.714], [7.016, 4.597, 20.706], [0.281, 9.824, 18.506], [7.284, 3.715, 16.31], [8.413, 1.649, 16.039], [2.898, 1.243, 13.792], [5.136, 8.643, 19.12], [5.58, 8.697, 11.91], [3.957, 9.489, 16.501], [0.923, 0.873, 13.05], [1.778, 3.432, 14.894], [6.431, 6.98, 12.47], [6.573, 10.277, 18.552], [7.162, 4.515, 13.139]]}, "structure_after_r2SCAN": {"cell_angstrom": [10.5, 10.5, 28.0], "elements": "Si O O O O Si Si O O O Si O Si O O Si Si O Si Si O O O O O O O Si O O Si O O O O O O O Si O Si Si O O Si O Si O O O O Si O O O O Si O O O Si O O Si O O Si O O Si Si Si O Hf Hf O O O O O O O O Hf O Hf O O O O O Hf O Hf O Hf O O O O O Hf Hf O O Hf Hf O O O O O Hf Hf O O O O Hf Hf O O O O Hf Hf O O O O Hf Hf O O Hf Hf O Hf Hf O O O Hf O Tm O O Tm O Tm O O Tm O", "tags": "0000010110110111001010101011001011000011011001010110110111100001101001002212221211111122212121211221211122121112221111221221121112222221122122111111111111", "positions_angstrom": [[2.89, 8.423, 5.856], [7.888, 6.806, 6.204], [8.286, 2.009, 7.182], [9.665, 8.575, 5.708], [4.387, 8.602, 5.28], [3.156, 2.159, 14.708], [6.776, 9.222, 8.737], [4.093, 3.042, 10.042], [2.338, 4.706, 10.843], [8.072, 8.752, 7.873], [6.91, 0.002, 13.781], [0.07, 6.022, 10.356], [1.938, 3.24, 6.923], [7.435, 0.06, 9.443], [0.51, 6.785, 14.568], [9.274, 5.184, 9.881], [1.843, 8.073, 8.397], [3.144, 2.26, 6.443], [10.148, 5.61, 13.853], [1.388, 6.0, 6.397], [6.445, 2.063, 10.586], [4.971, 0.527, 5.69], [1.756, 7.032, 12.047], [1.742, 9.541, 5.498], [9.686, 3.608, 9.837], [8.966, 5.626, 8.392], [8.036, 5.442, 10.853], [1.193, 5.667, 11.453], [0.643, 9.047, 7.856], [0.4, 2.81, 6.618], [10.248, 2.132, 10.062], [2.182, 4.626, 6.16], [8.276, 9.85, 14.453], [10.036, 1.773, 14.277], [7.006, 9.18, 5.445], [5.868, 2.868, 6.135], [1.496, 6.551, 7.929], [10.315, 5.756, 6.1], [2.041, 8.527, 11.491], [6.151, 8.384, 9.924], [8.16, 8.385, 6.279], [7.565, 0.891, 10.796], [7.099, -0.033, 12.092], [10.125, 0.452, 6.228], [8.85, 5.644, 6.769], [1.311, 2.249, 10.698], [0.329, 9.528, 6.318], [2.325, 8.277, 9.902], [4.987, 1.571, 8.194], [9.15, 1.376, 11.048], [9.917, 4.384, 14.869], [9.874, 1.693, 7.2], [0.893, 9.62, 11.635], [3.404, 8.935, 12.328], [2.157, 7.042, 5.42], [8.824, 6.285, 13.24], [7.532, 5.706, 12.382], [0.497, 4.872, 12.669], [5.532, 9.616, 13.91], [5.635, 9.435, 7.61], [4.702, 1.822, 6.602], [6.578, 3.609, 8.496], [3.113, 8.473, 7.473], [0.199, 2.99, 15.127], [9.631, 10.085, 16.794], [1.97, 3.516, 8.508], [2.486, 3.336, 10.023], [10.328, 1.296, 8.684], [8.047, 4.34, 6.304], [5.534, 2.607, 9.343], [7.188, 3.207, 7.026], [5.518, 9.542, 5.997], [3.538, 1.628, 20.739], [0.037, 0.158, 22.132], [3.306, 9.43, 14.534], [7.034, 1.628, 20.743], [5.283, 4.115, 22.509], [5.289, 6.556, 22.56], [4.377, 3.094, 14.324], [5.29, 9.365, 22.505], [1.235, 9.592, 14.432], [0.875, 8.272, 16.736], [8.826, 8.207, 18.829], [5.034, 7.089, 16.222], [6.607, 8.166, 16.866], [10.503, 3.87, 18.34], [0.035, 4.156, 20.552], [0.032, 6.879, 20.746], [0.043, 9.407, 20.548], [4.638, 0.34, 18.45], [1.79, 9.362, 22.503], [6.199, 3.768, 14.631], [3.535, 4.156, 20.553], [4.2, 4.881, 18.532], [0.036, 1.63, 20.746], [7.19, 3.368, 18.194], [1.776, 8.135, 18.987], [3.536, 6.877, 20.749], [8.784, 4.115, 22.507], [8.695, 4.99, 18.129], [7.04, 6.875, 20.74], [9.903, 8.732, 15.292], [1.787, 6.634, 16.198], [0.963, 5.252, 17.284], [1.79, 1.304, 22.555], [3.538, 0.158, 22.13], [3.324, 1.821, 17.999], [8.782, 6.56, 22.567], [1.914, 0.151, 18.252], [7.214, 1.255, 17.677], [8.91, 2.675, 18.981], [3.542, 9.402, 20.548], [7.036, 5.409, 22.136], [8.784, 2.745, 21.034], [5.229, 3.019, 18.916], [3.343, 7.36, 14.871], [5.746, 5.61, 15.175], [10.322, 2.626, 16.667], [7.035, 0.16, 22.134], [8.785, 7.995, 21.031], [3.492, 6.509, 17.43], [1.783, 4.112, 22.508], [8.79, 9.368, 22.5], [3.57, 3.715, 17.187], [3.492, 9.154, 18.405], [1.785, 7.993, 21.031], [8.949, 7.215, 16.08], [6.859, 1.488, 14.385], [3.289, 1.272, 16.059], [5.284, 1.308, 22.562], [5.285, 2.747, 21.034], [5.289, 7.993, 21.033], [1.78, 6.554, 22.561], [7.036, 9.405, 20.551], [0.031, 5.408, 22.137], [7.957, 6.799, 17.668], [1.743, 2.854, 18.93], [1.787, 2.746, 21.032], [3.533, 5.407, 22.139], [6.003, 5.538, 17.905], [8.784, 1.308, 22.561], [7.037, 4.153, 20.552], [0.309, 9.418, 18.38], [7.366, 3.378, 16.21], [8.459, 1.319, 15.965], [2.94, 0.96, 13.59], [5.168, 8.211, 18.969], [5.53, 8.528, 11.875], [3.992, 9.103, 16.421], [0.918, 0.691, 12.972], [1.77, 3.053, 14.727], [6.375, 6.793, 12.445], [6.617, 9.85, 18.391], [7.141, 4.266, 13.0]]}, "notes_on_the_results": {"known_limit": "Where our DFT code holds a lanthanide's 4f shell in the core, it uses pslibrary's PAW files with an added f projector. That projector was set by agreement with VASP, so a repeat in VASP isn't wholly independent. "}, "run_times": ["melt and quench of 2 cells with the learned potential PET-MAD, 64 runs (154 atoms): 1,906 to 5,126 s each on 4 vCPUs (AMD EPYC, Intel Xeon).", "r²SCAN relaxation in our DFT code, 128 runs (154 atoms): 114 to 823 s each on 16 vCPUs (AMD EPYC, Intel Xeon).", "HSE06 single point in our DFT code, 4 runs (154 atoms): 477 to 564 s each on 16 vCPUs (AMD EPYC)."]}